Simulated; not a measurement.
{"formula": "YPd2F8", "space_group": "C2/m", "property": "magnetic ground state among collinear orders", "method": {"name": "r²SCAN", "program": "dft", "known_error": "On oxides and halides that come out as metals without a U in our tests, it told rightly whether a magnet has a net moment or is an antiferromagnet in 25 of 44, and gave moments to 32 of 38 that have no magnetic order. Its competing phases and elements may have used one too. Put on one zero, their energies agreed within 0.13 meV per atom in nine of ten, but about one magnetic run in fifty ended in another state."}, "notes": ["The moments are spins alone, and a site's is that within a sphere whose radius is about 0.4 of its atom's shortest bond.", "A label such as F2 counts that element's sites, in the structure's order.", "Without a U, r²SCAN can turn an insulating oxide or halide with moments into a metal.", "r²SCAN can give a metal moments that are too large, or that the real one lacks, and can choose the wrong order."], "caution": "Some of these results are doubtful; see the notes after them.", "values": {"magnetic_order": "antiferromagnetic", "kind_of_order_is_decided_in_this_method": true, "net_moment_μB_per_formula_unit": 0.0, "site_moments_μB": {"Pd": [0.3, -0.3], "F2": [0.09, -0.09]}, "list_of_orders": [{"order": "the ground state's order (spins opposed in all of the Pd–Pd pairs at 3.16 Å, all at 3.50 Å, all at 4.68 Å and none at 4.91 Å)", "energy_meV_per_magnetic_atom": -10.4}, {"order": "spins opposed in all of the Pd–Pd pairs at 3.16 Å, all at 3.50 Å, none at 4.68 Å and none at 4.91 Å", "energy_meV_per_magnetic_atom": -10.3}, {"order": "spins opposed in all of the Pd–Pd pairs at 3.16 Å, all at 3.50 Å, half at 4.68 Å and none at 4.91 Å", "energy_meV_per_magnetic_atom": -0.6}, {"order": "parallel spins", "energy_meV_per_magnetic_atom": 0}, {"order": "spins opposed in none of the Pd–Pd pairs at 3.16 Å, all at 3.50 Å, half at 4.68 Å and all at 4.91 Å (0.2 μB on Pd)", "energy_meV_per_magnetic_atom": 39}]}, "structure": {"cell": {"a": 9.282, "b": 7.097, "c": 4.913, "beta": 99.37}, "sites": [["Y", "2a", 0, 0, 0], ["Pd", "4i", 0.3792, 0, 0.738], ["F", "4i", 0.1666, 0, 0.7388], ["F", "4i", 0.4099, 0, 0.2527], ["F", "8j", 0.1188, 0.2224, 0.2506]], "relaxed_in": "r²SCAN", "starting_structure": "a calculated one from the Alexandria database"}, "ground_state": {"method": "r²SCAN", "program": "dft", "energy_above_hull_meV_per_atom": 111}, "notes_on_the_results": {"notes": ["By their coarse meshes of k-points, the list's energies can be several meV off.", "Spins are opposed in all of the Pd–Pd pairs at 3.13 Å and in all at 3.49 Å. The spins form alternating (001) layers, 2.3 to 2.5 Å apart. The pairs that F bridges at over 140° are Pd–F–Pd at 4.91 Å (167°), all parallel.", "This is the lowest state found from 18 collinear starts. The list's distances and energies, per Pd, are from rougher runs with fewer k-points, on the structure to which parallel spins first relaxed. With the two compared states relaxed and with the full k-points, this state lies 8.8 meV per Pd below parallel spins. The list leaves out further states, from +0.2 up.", "The ground state's Fermi level lies about 0.5 eV below a gap of about 0.4 eV, with 1 hole between them for every 11 atoms."]}}